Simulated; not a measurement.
{"formula": "WMo3S8", "space_group": "P-6m2", "property": "electronic permittivity and Born charges", "method": {"name": "HSE06 perturbation theory, with the ions held, on the structure from r²SCAN+rVV10", "program": "dft", "known_error": "In our tests of HSE06 on 19 crystals without moments, the electronic permittivity was typically 2% from the measured one, and at worst 35% too low."}, "notes": ["Those differ slightly, which adds to the error of any difference between the runs, and can by itself fail a check.", "The indices and the reflectance, at normal incidence, hold well below the gap and above the vibrations, and the polarisability is by Clausius and Mossotti's relation. A single permittivity is a mean over directions, and the single index and the reflectance follow from the mean electronic permittivity. The principal indices are listed lowest first, and the birefringence is their spread.", "Tensors have x along a and y in the plane of a and b, and a Born tensor is that of the atom at its site's listed position, with a row for each direction of the field. An element's sites are numbered in the structure's order.", "The structure's stability wasn't tested in HSE06.", "The values leave out spin–orbit coupling."], "caution": "Some of these results are doubtful; see the notes after them.", "values": {"electronic_permittivity": 11.1, "refractive_index": 3.33, "principal_refractive_indices": [2.316, 3.731, 3.731], "birefringence": 1.414, "reflectance_below_the_gap": 0.289, "electronic_polarisability_Å3_per_formula_unit": 39.9, "electronic_permittivity_tensor": [[13.9, 0, 0], [0, 13.9, 0], [0, 0, 5.37]], "born_charges_e": [{"site": "W", "mean": -0.46, "tensor": [[-0.52, 0, 0], [0, -0.52, 0], [0, 0, -0.33]]}, {"site": "Mo1", "mean": -0.82, "tensor": [[-1.01, 0, 0], [0, -1.01, 0], [0, 0, -0.46]]}, {"site": "Mo2", "mean": -0.82, "tensor": [[-1.01, 0, 0], [0, -1.01, 0], [0, 0, -0.45]]}, {"site": "S1", "mean": 0.41, "tensor": [[0.5, 0, 0], [0, 0.5, 0], [0, 0, 0.23]]}, {"site": "S2", "mean": 0.41, "tensor": [[0.5, 0, 0], [0, 0.5, 0], [0, 0, 0.23]]}, {"site": "S3", "mean": 0.22, "tensor": [[0.26, 0, 0], [0, 0.26, 0], [0, 0, 0.15]]}, {"site": "S4", "mean": 0.41, "tensor": [[0.5, 0, 0], [0, 0.5, 0], [0, 0, 0.23]]}]}, "structure": {"cell": {"a": 3.172, "c": 24.897}, "sites": [["W", "1a", 0, 0, 0], ["Mo", "1b", 0, 0, 0.5], ["Mo", "2h", "1/3", "2/3", 0.2503], ["S", "2g", 0, 0, 0.1878], ["S", "2g", 0, 0, 0.3128], ["S", "2h", "1/3", "2/3", 0.0627], ["S", "2h", "1/3", "2/3", 0.4375]], "relaxed_in": "r²SCAN+rVV10", "starting_structure": "a calculated one from the Alexandria database"}, "ground_state": {"method": "r²SCAN+rVV10", "program": "dft", "energy_above_hull_meV_per_atom": 0, "magnetic_order": "none"}, "notes_on_the_results": {"notes": ["The field's k-mesh was a little too coarse. So HSE06's response is corrected by two thirds of the change that r²SCAN shows from that mesh to a converged one, since HSE06's electronic permittivity changed by about that share in our tests. Uncorrected, the mean electronic permittivity is 10.92.", "Where the gap without exact exchange is narrow or closed, as it is here, HSE06's electronic permittivity can be far off.", "The remaining notes are on the crystal's structure and ground state.", "The crystal's relaxation began in space group P3m1 with 12 atoms in the primitive cell, and ended within 0.03 Å of the higher symmetry of space group P-6m2.", "At its size, the gap in r²SCAN+rVV10 is typically 20 to 40% too narrow, by our tests, and can be under half the real one."]}, "run_times": {"this_property": ["HSE06 single point (12 atoms, 36 k-points): 17 s on 16 vCPUs (AMD EPYC).", "HSE06 DFPT permittivity and Born charges with their ground state (12 atoms, 36 k-points): 4.8 min on 16 vCPUs (AMD EPYC).", "r²SCAN DFPT permittivity and Born charges with their ground state (12 atoms, 36 k-points): 57 s on 4 vCPUs (AMD EPYC).", "r²SCAN DFPT permittivity and Born charges with their ground state (12 atoms, 162 k-points, 162-point k-mesh for the density and further k-points of its own for the field's response): 25 s on 16 vCPUs (AMD EPYC).", "Together these used 91 vCPU-minutes."]}}